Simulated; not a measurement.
{"property": "binding of a point defect to a dislocation", "host": "Si", "host_structure": "diamond-cubic", "dislocation": "Frank partial of interstitial type", "burgers_vector": "1/3⟨111⟩, 3.14 Å long", "line": "⟨110⟩", "fault_plane": "{111}", "form": "5/7 ring, with every atom fourfold (rings as seen along the line)", "defect": "interstitial Al", "series": ["Interstitials at the Frank partial of interstitial type in Si, by defect", "Interstitial Al at the dislocations of Si, by dislocation", "Interstitial Al at the Frank partial of interstitial type in diamond-cubic elements, by host"], "definition": "The defect's energy in the perfect crystal less that at its best place found at the core, each over the same cell without it, so that a positive value means attraction. The defect is defined by the atoms added and removed, and may take any shape. The main value has the Fermi level at the middle of each method's own gap, and on each side the charge that HSE06 makes stable there, among those found. The cores' own bands keep their filling.", "cell": "A periodic cell of 624 atoms, 15.4 Å long along the line, has two straight dislocations of opposite sign, joined by a ribbon of extrinsic stacking fault. Each lies 19 Å from the nearest other, and the cell was strained to cancel its mean stress, except along the line. One dislocation takes the defect.", "method": "Plane-wave PAW DFT in our DFT code, at 0 K, with no vibrations or spin–orbit coupling. Every run has a cutoff of 330 eV (the middle of its fade, and below the program's default for many elements) and Gaussian smearing of 0.01 eV. r²SCAN relaxed the structures, at its own lattice. The values in HSE06 and a dielectric-dependent r²SCAN hybrid (8.5% exact exchange, which is 1/ε∞ in r²SCAN) are single points on those. Each supercell's energy follows our DFT code's search for lower electronic states, magnetic ones included. The reference is a perfect supercell of 576 atoms with the same length along the line. Forces are under 0.02 eV/Å, at the k-point (¼, ¼, ¼). Charged cells have Kumagai and Oba's correction, with r²SCAN's static permittivity (a mean of 11.7), and the two cells are aligned by the potential at the atoms farthest from the cores. A charge counts only where our own test finds its carriers bound to the defect, and not spread through the cell or along a core. A carrier that only a hybrid's own relaxation would trap is missed.", "search": "At the core the learned potential PET-MAD made 96 relaxations, from unlike hollows and other places and from random leaps. At each charge of the main search another learned potential relaxed 76 starts. In 160 more in all, the interstitial had changed places with a near atom. DFT relaxed 19 structures: the lowest of those, and at other charges its own lowest. The perfect crystal was searched likewise, with 13 in DFT.", "known_errors": "This kind of calculation missed its small check against measurements. In Si, r²SCAN binds neutral O 44% and neutral B 90% more strongly than measured, and neutral Au 53% more weakly, though measurements average over sites. A weaker check of sites, mostly against images of nitride alloys, passed with 9 of 10: in eight cases in GaN, AlN and diamond (four from one experiment) r²SCAN puts the solute on the observed side of the core, as its size alone would, and in GaN it picks the dislocation that gathers more Al, but not the one that gathers more Mg. Binding energies in other hosts, and the charge levels, are unchecked. In 15 repeats, a cell with 1.8 times the atoms changed r²SCAN's binding by 0.025 eV (3%) on average, and by up to 0.08 eV (20%) for a charged dopant in GaAs. In 5, a longer line changed it by 0.016 eV (1%) on average. In 29 random cases, two searches from different seeds, one twice as wide and neither with exchanges of atoms, gave main values within 0.05 eV in 25. For a vacancy and an interstitial in SiC they differed by 0.6 and 0.7 eV (19 and 66%). In 6 cases the energy at some charge differed by over 0.1 eV, so the other charges and the levels are less sure. On 67 bindings in 14 semiconductors, r²SCAN in VASP differed by 0.024 eV (2%) on average, and at most by 0.18 eV (43%), for Cu in InP. That leaves out five in which VASP ended in another spin state, and those in which it gave no value. In 58 tests of r²SCAN, PBEsol and RPBE on small cells, these settings gave forces within 0.5% of those at 600 eV with the default cores.", "charge": {"at_the_core": -1, "in_the_perfect_crystal": 1}, "binding_energy_eV": {"r²SCAN": 1.52, "HSE06": 1.5, "dielectric-dependent r²SCAN hybrid": 1.58}, "agreement": "All find attraction. They span 0.08 eV, or 5% of their mean size.", "by_charge": {"+3": {"r²SCAN at the core": "leaves holes in a band", "r²SCAN in the perfect crystal": "leaves holes in a band"}, "+2": {"r²SCAN at the core": "not calculated", "r²SCAN in the perfect crystal": "10 Si at 2.48–2.77 Å, 1.0 μB"}, "+1": {"r²SCAN at the core": "4 Si at 2.34–2.61 Å, 0.0 μB", "r²SCAN in the perfect crystal": "10 Si at 2.48–2.77 Å, 0.0 μB", "binding_eV": {"r²SCAN": 1.32, "HSE06": 1.42}}, "0": {"r²SCAN at the core": "5 Si at 2.52–2.68 Å, 1.0 μB", "r²SCAN in the perfect crystal": "7 Si at 2.37–2.84 Å, 1.0 μB, and metastable, as freeing carriers to a band gains 0.63 eV"}, "−1": {"r²SCAN at the core": "5 Si at 2.51–2.65 Å, 0.0 μB", "r²SCAN in the perfect crystal": "7 Si at 2.39–2.76 Å, 0.0 μB, and metastable, as freeing carriers to a band gains 0.60 eV"}}, "charge_levels": {"about": "Transitions between the charges that count, in eV above the perfect crystal's valence edge, so with no shallow, hydrogen-like ones. HSE06 has only the charges that r²SCAN makes stable in or near its gap, at the core or in the crystal. The core's are given only within the window in which the clean core stays neutral, as judged by the clean array's bands and by opening a bond to trap two carriers.", "r²SCAN": {"crystal's_gap": 0.77, "in_the_perfect_crystal": "none found", "window": [0.16, 0.42], "at_the_core": {"+1/0": 0.23, "0/−1": 0.35}, "binding_eV_with_the_Fermi_level_at_the_window's_ends": [1.32, 1.58]}, "HSE06": {"crystal's_gap": 1.15, "in_the_perfect_crystal": {"+2/+1": 0.22}, "window": [0.19, 0.8], "at_the_core": {"+1/−1": 0.54}, "binding_eV_with_the_Fermi_level_at_the_window's_ends": [1.39, 1.95]}}, "by_place": {"about": "r²SCAN's binding at each unlike place that it relaxed, with the charge +1 there and in the perfect crystal.", "columns": ["x from the core's middle (Å)", "y", "the clean site's volume (% over the crystal's)", "nearest atoms", "binding (eV)"], "rows": [[-1.8, 1.0, 2.4, "4 Si at 2.34–2.61 Å", 1.32], [-3.0, -1.0, 3.5, "4 Si at 2.38–2.66 Å", 1.28], [-1.9, -1.6, 3.7, "4 Si at 2.39–2.65 Å", 1.25], [-2.7, 2.2, 6.0, "5 Si at 2.52–2.67 Å", 1.25], [-1.6, 1.4, 4.2, "10 Si at 2.51–3.11 Å", 0.85], [0.3, -2.3, 1.1, "9 Si at 2.57–2.92 Å", 0.85], [3.9, -3.4, -2.7, "12 Si at 2.55–3.01 Å", 0.73]]}, "structures_in_r²SCAN": {"about": "Of the main states. Atoms are given in Å from the guest, with z along the line, and at the core y normal to {111}. The crystal's nearest neighbours are 2.36 Å apart. An interstitial's clean site is the six nearest atoms of the clean cell. A Löwdin charge depends on its basis, and suits only a comparison of the two places.", "clean_core": {"period_ang": 3.85, "in_7.70_ang_of_line": {"rings_of_3_4_5_or_7_atoms": {"5": 4, "7": 6}, "atoms_without_their_four_usual_neighbours": {}}, "shortest_and_longest_bonds_ang": {"Si–Si": [2.26, 2.54]}, "least_and_greatest_bond_angle_deg": [86, 133]}, "at_the_core": {"ang_from_the_core's_middle": 3.5, "side": "away from the extra half-plane (stretched)", "clean_site's_Voronoi_volume_percent_over_the_crystal's": 6.0, "electron's_potential_energy_at_the_clean_site_over_the_far_atoms'_eV": -0.31, "nearest_atoms": "5 Si at 2.51–2.65 Å", "host_atoms_that_moved_over_0.3_bonds": 2, "Lowdin_charge_e": 0.04, "moment_added_to_the_cell_muB": 0.0, "charge_correction_eV": 0.06, "atoms": ["Al 0.00 0.00 0.00", "Si -1.28 0.87 1.97", "Si 2.00 1.57 -0.08", "Si -1.34 1.04 -1.91", "Si -0.22 -2.57 0.53", "Si 0.54 -0.83 -2.46", "Si 3.19 0.99 1.82", "Si 3.32 -1.34 1.51", "Si 2.80 -2.65 -0.47", "Si -0.12 0.14 3.94", "Si 3.23 1.07 -2.01", "Si -3.54 0.07 -1.83", "Si -0.04 0.82 -3.90", "Si 0.81 -3.75 -1.22", "Si -1.27 3.33 1.97", "Si -2.50 -3.22 0.34", "Si -3.54 0.05 2.07", "Si -1.28 3.44 -1.86", "Si 3.21 -1.27 -2.30"]}, "in_the_perfect_crystal": {"nearest_atoms": "10 Si at 2.48–2.77 Å", "host_atoms_that_moved_over_0.3_bonds": 0, "Lowdin_charge_e": 0.24, "moment_added_to_the_cell_muB": 0.0, "charge_correction_eV": 0.07, "atoms": ["Al 0.00 0.00 0.00", "Si 1.17 -0.83 2.02", "Si 1.17 -0.83 -2.02", "Si -2.34 -0.83 0.00", "Si 0.00 2.48 0.00", "Si -2.25 1.59 0.00", "Si 1.13 1.59 1.95", "Si -1.13 -1.60 1.95", "Si -1.13 -1.60 -1.95", "Si 1.13 1.59 -1.95", "Si 2.26 -1.60 0.00"]}}, "run_times": ["r²SCAN relaxation of the host alone in the dipole's cell, with a search for lower electronic states, in our DFT code (624 atoms): 403 s on 32 vCPUs (AMD EPYC).", "a search of a defect's sites and shapes, with the learned potential PET-MAD, 2 runs (576 to 624 atoms): 338 to 401 s each on 16 vCPUs (AMD EPYC).", "r²SCAN relaxation of the defect in the dipole's cell, with a search for lower electronic states, in our DFT code, 19 runs (625 atoms): 492 to 2,324 s each on 32 vCPUs (AMD EPYC, Intel Xeon).", "relaxations with a learned potential, and not DFT, 15 runs (577 to 625 atoms): 8 to 20 s each on one shared H100.", "r²SCAN relaxation of the host after the guest has left, in the dipole's cell, with a search for lower electronic states, in our DFT code, 3 runs (624 atoms): 513 to 808 s each on 32 vCPUs (AMD EPYC).", "HSE06 single point of the defect in the dipole's cell, with a search for lower electronic states, in our DFT code, 3 runs (625 atoms): 52 to 58 s each on one H100.", "HSE06 single point of the host alone in the dipole's cell, with a search for lower electronic states, in our DFT code (624 atoms): 51 s on one H200.", "r²SCAN relaxation of carriers that the clean core traps, in the dipole's cell, with a search for lower electronic states, in our DFT code, 2 runs (624 atoms): 420 to 443 s each on 32 vCPUs (AMD EPYC).", "dielectric-dependent r²SCAN hybrid single point of the defect in the dipole's cell, with a search for lower electronic states, in our DFT code (625 atoms): 69 s on one H100.", "dielectric-dependent r²SCAN hybrid single point of the host alone in the dipole's cell, with a search for lower electronic states, in our DFT code (624 atoms): 70 s on one H100.", "r²SCAN relaxation of the host alone in the perfect supercell, with a search for lower electronic states, in our DFT code (576 atoms): 321 s on 32 vCPUs (AMD EPYC).", "r²SCAN relaxation of the defect in the perfect supercell, with a search for lower electronic states, in our DFT code, 13 runs (577 atoms): 308 to 3,006 s each on 32 vCPUs (AMD EPYC).", "HSE06 single point of the defect in the perfect supercell, with a search for lower electronic states, in our DFT code, 3 runs (577 atoms): 42 to 51 s each on one H200.", "HSE06 single point of the host alone in the perfect supercell, with a search for lower electronic states, in our DFT code (576 atoms): 47 s on one H100.", "dielectric-dependent r²SCAN hybrid single point of the defect in the perfect supercell, with a search for lower electronic states, in our DFT code (577 atoms): 55 s on one H200.", "dielectric-dependent r²SCAN hybrid single point of the host alone in the perfect supercell, with a search for lower electronic states, in our DFT code (576 atoms): 56 s on one H200."]}